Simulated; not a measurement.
{"formula": "Na2CdSnS4", "space_group": "I-4", "property": "the gap in a hybrid that is tuned to an exact condition in this crystal", "method": {"name": "an optimally tuned hybrid, starting from the crystal as relaxed in r²SCAN+rVV10", "program": "Our DFT code; Quantum ESPRESSO 7.5 and the patched development version 8.0dev_s227 for the tuning; Wannier90 4.0.3", "run_in": "an optimally tuned hybrid with spin–orbit coupling", "in_general": "It is a PBE-based variant of Wing et al.'s hybrid (arXiv:2012.03278). Exact exchange has a share 1/ε∞ at long range. At short range it is tuned until removing an electron from a valence Wannier function costs its level's depth. Elements beyond Ni bring spin–orbit coupling. On 16 simple solids' measured cells, ours missed measured gaps by 0.13 eV on average, 0.4 at worst, allowing for omitted zero-point motion. Quantum ESPRESSO gives the energies, Wannier90 the function, pydefect the images' term and our DFT code the bands. Our own scripts find the share and the function's level and spread, and take spin–orbit coupling and off-mesh edges from a simpler hybrid.", "caveats": ["With r²SCAN's permittivity in place of a hybrid's, this version's gaps lay 0.1 eV under the published method's on average in 16 solids, and 0.3 eV under at most."]}, "notes": ["The crystal as relaxed in r²SCAN+rVV10 was calculated, with no atom moved, in a hybrid based on PBE whose share of exact exchange changes smoothly with the distance between electrons, from one value to another, and is half-way at 1.3 Å. That distance, set by a range parameter of 0.2 per bohr, is held fixed. Quantum ESPRESSO and Wannier90 tuned the share, and our DFT code gave the bands."], "values": {"band_gap_by_the_optimally_tuned_hybrid_in_eV": 3.81, "excess_of_the_least_direct_gap_over_the_band_gap_by_the_optimally_tuned_hybrid_in_eV": 0, "tuned_share_of_exact_exchange_at_short_range_in_%": 32.7, "spread_of_the_Wannier_function_that_it's_tuned_on_in_Å²": 1.97}, "structure": {"cell": {"a": 6.538, "c": 9.685}, "sites": [["Na", "2a", 0, 0, 0], ["Na", "2c", 0, 0.5, 0.25], ["Cd", "2b", 0, 0, 0.5], ["Sn", "2d", 0, 0.5, 0.75], ["S", "8g", 0.2122, 0.2657, 0.6243]], "relaxed_in": "r²SCAN+rVV10", "starting_structure": "a calculated one from the Materials Project"}, "notes_on_the_results": {"notes": ["At long range the share is 23.6%, the inverse of the electronic permittivity, which by perturbation theory in r²SCAN is 4.24, the mean of the principal values 4.23, 4.24 and 4.24.", "The share at short range was tuned on a Wannier function of the topmost isolated valence bands (11 per formula unit). Of the functions nearest to S, which make up 94% of the levels near the valence top, it had the highest mean level in a first trial. Its centre is at S, and its spread is 1.97 Å².", "In exact theory, taking an electron out of the highest filled level costs just that level's depth. A solid's bands are too spread out to show whether a hybrid obeys this, so it is asked of the function. In a cell of 40 atoms, with 0.48 eV added for the hole's periodic images, taking the electron out cost 0.08 eV more than the depth at a share of 29%, and 0.01 eV less than the depth at a share of 33%. A straight line through those gives the tuned share, 32.7%. An error of a tenth in the images' term would move that by 2.3 points.", "Band gap in the tuned hybrid, with spin–orbit coupling: 3.81 eV, direct, at Γ. Without the coupling the band gap is the same."]}, "run_times": {"this_calculation": ["Our DFT code, r²SCAN DFPT permittivity and Born charges with their ground state (8 atoms, 4×4×4 k-mesh, further k-points of its own for the field's response): 19 s on 16 vCPUs (AMD EPYC).", "pydefect, image-charge correction: 2 s on 4 vCPUs (AMD EPYC).", "Our DFT code, PBE-based global hybrid single point with band energies (8 atoms, 48 k-points, bands at 3 k-points): 33 s on 16 vCPUs (AMD EPYC).", "Our DFT code, range-separated hybrid single point (8 atoms, 48 k-points): 86 s on 16 vCPUs (Intel Xeon).", "Our DFT code, r²SCAN+SOC single point with band energies (8 atoms, 3×3×3 k-mesh, with a search for the band edges over many further k-points): 8 s on 16 vCPUs (AMD EPYC).", "Our DFT code, PBE-based global hybrid+SOC single point (8 atoms, 48 k-points): 9.1 min on 16 vCPUs (Intel Xeon)."]}}